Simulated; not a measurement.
{"series": "Metals through monolayer InSe with no defect", "what_changes": "the metal", "about": "These values are gathered from the members' own records, and the series may have further members that aren't given here. A pair of members is compared in the methods that have both. The methods disagree on it if two put it in opposite orders, each by more than any stated margin, and it's otherwise too close to tell if one is within that margin. Signs are counted likewise. A percentage is null where the mean size is within the margin. Agreement between methods doesn't show that they're right.", "quantities": [{"quantity": "the barrier for one neutral atom to pass through, from where it lands on the upper face (0 where it falls into the opening; a low one can hide a deep trap, as it leaves out the energy to get away), in eV", "methods_and_checks": ["Plane-wave PAW DFT in our DFT code, on a neutral, free-standing sheet. r²SCAN+rVV10 (in TaS₂ and NbS₂, rev-vdW-DF2) relaxed the minima and paths, which the learned potential PET-MAD-S 1.6 proposed, and the other functionals are single points at its structures. The barriers are unchecked, as we found no measured one for a metal's passage through a known opening. Against related measurements, mostly on supported sheets or bulk crystals, r²SCAN+rVV10 missed two of our marks. Taking a top under the free atom's energy plus 0.3 eV as passable, it gave 4 of 5 reported outcomes (3 of them inferred with DFT's help), but not the only one that was blocked, Au at bilayer silica. For K on graphene it gave a binding 46% (0.46 eV) stronger, and a height just over 7% lower, than those on graphite, against marks of 25% and 7%. It met our marks on 6 bond lengths in graphene's holes (1.2% off on average; 4 are EXAFS fits of N-doped carbon powders) and on adatoms' sites and magnetism (5 of 6 right, but not Co's site). The search can miss a lower path or minimum. A second one, with other random starts and twice the effort, moved 5 of 58 random cases' barriers by over 0.1 eV: one down by 0.4 eV (53%), and four up by 8 to 14%. Another learned potential led DFT to a barrier over 0.1 eV lower in 2 of 27 (by 4 to 5%), and to such a deeper minimum in 1 of 28 (by 7% of its binding). Cells about twice as large moved 10 barriers by 0.05 eV on average (1.5% of their mean, but 45% of the smallest), and their binding energies by up to 7%, though the cases that depend most on the k-mesh weren't among them. In 4 cases VASP, on the same structures, differed by up to 0.02 eV in the barrier (at most 8%) and up to 0.13 eV in the binding energy (29% of that one)."], "members": [{"member": "Li", "note": "The finer k-mesh moved r²SCAN+rVV10's binding energy from 1.87 to 1.59 eV, so it probably depends on the cell's size too. On that mesh the guest leaves a band partly filled, which at this coverage costs an energy that a lone atom wouldn't pay.", "r²SCAN+rVV10": 1.16, "HSE06+rVV10": 1.1, "rev-vdW-DF2": 1.1, "RPBE": 1.14}, {"member": "Na", "note": "The finer k-mesh moved r²SCAN+rVV10's binding energy from 1.56 to 1.28 eV, so it probably depends on the cell's size too. On that mesh the guest leaves a band partly filled, which at this coverage costs an energy that a lone atom wouldn't pay.", "r²SCAN+rVV10": 2.36, "HSE06+rVV10": 2.39, "rev-vdW-DF2": 2.28, "RPBE": 2.43}, {"member": "Mg", "note": "A trap lies on the path, out of which the atom has to climb about 1.3 eV in r²SCAN+rVV10, more than the barrier from above. The finer k-mesh moved r²SCAN+rVV10's binding energy from 0.59 to 0.49 eV, so it probably depends on the cell's size too. The finer k-mesh moved r²SCAN+rVV10's barrier from 0.98 to 0.76 eV, so it probably depends on the cell's size too.", "r²SCAN+rVV10": 0.76, "HSE06+rVV10": 0.75, "rev-vdW-DF2": 0.98, "RPBE": 0.97}, {"member": "Al", "note": "The finer k-mesh moved r²SCAN+rVV10's binding energy from 1.36 to 1.07 eV, so it probably depends on the cell's size too. On that mesh the guest leaves a band partly filled, which at this coverage costs an energy that a lone atom wouldn't pay.", "r²SCAN+rVV10": 0.69, "HSE06+rVV10": 0.68, "rev-vdW-DF2": 0.92, "RPBE": 0.96}, {"member": "K", "note": "The finer k-mesh moved r²SCAN+rVV10's binding energy from 1.95 to 1.67 eV, so it probably depends on the cell's size too. On that mesh the guest leaves a band partly filled, which at this coverage costs an energy that a lone atom wouldn't pay.", "r²SCAN+rVV10": 2.66, "HSE06+rVV10": 2.6, "rev-vdW-DF2": 2.73, "RPBE": 2.92}, {"member": "Ca", "note": "A trap lies on the path, out of which the atom has to climb about 1.9 eV in r²SCAN+rVV10, more than the barrier from above. The finer k-mesh moved r²SCAN+rVV10's binding energy from 2.07 to 1.42 eV, so it probably depends on the cell's size too. On that mesh the guest leaves a band partly filled, which at this coverage costs an energy that a lone atom wouldn't pay. The finer k-mesh moved r²SCAN+rVV10's barrier from 0.97 to 0.65 eV, so it probably depends on the cell's size too. On that mesh the guest leaves a band partly filled, which at this coverage costs an energy that a lone atom wouldn't pay.", "r²SCAN+rVV10": 0.65, "HSE06+rVV10": 0.64, "rev-vdW-DF2": 0.79, "RPBE": 1.03}, {"member": "Sc", "r²SCAN+rVV10": 1.0, "HSE06+rVV10": 0.89, "rev-vdW-DF2": 0.85, "RPBE": 1.07}, {"member": "Ti", "note": "A trap lies on the path, out of which the atom has to climb about 1.3 eV in r²SCAN+rVV10, more than the barrier from above. The highest hop stays outside the sheet, on one face, so the crossing itself is easier than the barrier. In r²SCAN+rVV10 the cell's moment is 4 μB at the upper landing and 2 at the top, so the barrier assumes that the spin changes freely on the way.", "r²SCAN+rVV10": 0.06, "HSE06+rVV10": 0.04, "rev-vdW-DF2": 0.02, "RPBE": 0.07}, {"member": "V", "note": "A trap lies on the path, out of which the atom has to climb about 1.3 eV in r²SCAN+rVV10, more than the barrier from above. The highest hop stays outside the sheet, on one face, so the crossing itself is easier than the barrier.", "r²SCAN+rVV10": 0.15, "HSE06+rVV10": 0.12, "rev-vdW-DF2": 0.2, "RPBE": 0.17}, {"member": "Cr", "note": "The top is a crossing of two electronic states, and not a smooth saddle. Other functionals would put that crossing elsewhere, so their single points there are probably too low.", "r²SCAN+rVV10": 0.7, "HSE06+rVV10": 0.69, "rev-vdW-DF2": 0.67, "RPBE": 0.8}, {"member": "Mn", "note": "A trap lies on the path, out of which the atom has to climb about 0.7 eV in r²SCAN+rVV10, more than the barrier from above. A negative barrier means that those single points put the top's structure under the landing's, so that they show no barrier at that structure. The top is a crossing of two electronic states, and not a smooth saddle. Other functionals would put that crossing elsewhere, so their single points there are probably too low. The finer k-mesh moved r²SCAN+rVV10's barrier from 0.48 to 0.18 eV, so it probably depends on the cell's size too. On that mesh the guest leaves a band partly filled, which at this coverage costs an energy that a lone atom wouldn't pay.", "r²SCAN+rVV10": 0.18, "HSE06+rVV10": 0.4, "rev-vdW-DF2": -0.03, "RPBE": 0.06}, {"member": "Fe", "note": "From above the atom can stop at a height of 2.9 Å, but a way that never rises more than 0.1 eV above that leads on to a minimum that is 0.45 eV lower, in r²SCAN+rVV10 on the coarser k-mesh, if the spin changes freely. So that minimum is taken as the landing. A trap lies on the path, out of which the atom has to climb about 1.2 eV in r²SCAN+rVV10, more than the barrier from above.", "r²SCAN+rVV10": 0.89, "HSE06+rVV10": 0.7, "rev-vdW-DF2": 0.84, "RPBE": 0.92}, {"member": "Co", "note": "A trap lies on the path, out of which the atom has to climb about 1.1 eV in r²SCAN+rVV10, more than the barrier from above.", "r²SCAN+rVV10": 0.6, "HSE06+rVV10": 0.54, "rev-vdW-DF2": 0.51, "RPBE": 0.62}, {"member": "Ni", "note": "A trap lies on the path, out of which the atom has to climb about 1.4 eV in r²SCAN+rVV10, more than the barrier from above.", "r²SCAN+rVV10": 0.85, "HSE06+rVV10": 0.81, "rev-vdW-DF2": 0.78, "RPBE": 0.87}, {"member": "Cu", "note": "A trap lies on the path, out of which the atom has to climb about 0.7 eV in r²SCAN+rVV10, more than the barrier from above. The finer k-mesh moved r²SCAN+rVV10's barrier from 0.35 to 0.11 eV, so it probably depends on the cell's size too. On that mesh the guest leaves a band partly filled, which at this coverage costs an energy that a lone atom wouldn't pay.", "r²SCAN+rVV10": 0.11, "HSE06+rVV10": 0.14, "rev-vdW-DF2": 0.29, "RPBE": 0.3}, {"member": "Ga", "note": "The finer k-mesh moved r²SCAN+rVV10's binding energy from 1.30 to 1.03 eV, so it probably depends on the cell's size too. On that mesh the guest leaves a band partly filled, which at this coverage costs an energy that a lone atom wouldn't pay. The finer k-mesh moved r²SCAN+rVV10's barrier from 1.35 to 1.12 eV, so it probably depends on the cell's size too. On that mesh the guest leaves a band partly filled, which at this coverage costs an energy that a lone atom wouldn't pay.", "r²SCAN+rVV10": 1.12, "HSE06+rVV10": 1.15, "rev-vdW-DF2": 1.51, "RPBE": 1.48}, {"member": "Sr", "note": "A trap lies on the path, out of which the atom has to climb about 2.1 eV in r²SCAN+rVV10, more than the barrier from above. The finer k-mesh moved r²SCAN+rVV10's binding energy from 2.10 to 1.46 eV, so it probably depends on the cell's size too. On that mesh the guest leaves a band partly filled, which at this coverage costs an energy that a lone atom wouldn't pay. The finer k-mesh moved r²SCAN+rVV10's barrier from 1.26 to 0.85 eV, so it probably depends on the cell's size too. On that mesh the guest leaves a band partly filled, which at this coverage costs an energy that a lone atom wouldn't pay.", "r²SCAN+rVV10": 0.85, "HSE06+rVV10": 0.74, "rev-vdW-DF2": 1.03, "RPBE": 1.29}, {"member": "Y", "note": "A trap lies on the path, out of which the atom has to climb about 1.7 eV in r²SCAN+rVV10, more than the barrier from above.", "r²SCAN+rVV10": 1.43, "HSE06+rVV10": 1.31, "rev-vdW-DF2": 1.17, "RPBE": 1.82}, {"member": "Zr", "note": "A trap lies on the path, out of which the atom has to climb about 2.3 eV in r²SCAN+rVV10, more than the barrier from above. The highest hop stays outside the sheet, on one face, so the crossing itself is easier than the barrier. A negative barrier means that those single points put the top's structure under the landing's, so that they show no barrier at that structure. The finer k-mesh moved r²SCAN+rVV10's barrier from 0.05 to -0.05 eV, so it probably depends on the cell's size too. On that mesh the guest leaves a band partly filled, which at this coverage costs an energy that a lone atom wouldn't pay.", "r²SCAN+rVV10": -0.05, "HSE06+rVV10": -0.05, "rev-vdW-DF2": -0.15, "RPBE": -0.11}, {"member": "Nb", "note": "From above the atom can stop at a height of 3.7 Å, but a way that never rises more than 0.1 eV above that leads on to a minimum that is 0.29 eV lower, in r²SCAN+rVV10 on the coarser k-mesh. So that minimum is taken as the landing. A trap lies on the path, out of which the atom has to climb about 1.0 eV in r²SCAN+rVV10, more than the barrier from above. The highest hop stays outside the sheet, on one face, so the crossing itself is easier than the barrier. A negative barrier means that those single points put the top's structure under the landing's, so that they show no barrier at that structure.", "r²SCAN+rVV10": 0.11, "HSE06+rVV10": 0.17, "rev-vdW-DF2": -0.03, "RPBE": -0.05}, {"member": "Mo", "note": "A trap lies on the path, out of which the atom has to climb about 1.3 eV in r²SCAN+rVV10, more than the barrier from above. The highest hop stays outside the sheet, on one face, so the crossing itself is easier than the barrier. In r²SCAN+rVV10 the cell's moment is 6 μB at the upper landing and 4 at the top, so the barrier assumes that the spin changes freely on the way. The top is a crossing of two electronic states, and not a smooth saddle. Other functionals would put that crossing elsewhere, so their single points there are probably too low.", "r²SCAN+rVV10": 0.23, "HSE06+rVV10": 0.19, "rev-vdW-DF2": 0.09, "RPBE": 0.25}, {"member": "Ru", "note": "From above the atom can stop at a height of 4.1 Å, but a way that never rises more than 0.1 eV above that leads on to a minimum that is 1.70 eV lower, in r²SCAN+rVV10 on the coarser k-mesh, if the spin changes freely. So that minimum is taken as the landing. A trap lies on the path, out of which the atom has to climb about 1.4 eV in r²SCAN+rVV10, more than the barrier from above.", "r²SCAN+rVV10": 0.83, "HSE06+rVV10": 0.75, "rev-vdW-DF2": 0.77, "RPBE": 0.94}, {"member": "Rh", "note": "A trap lies on the path, out of which the atom has to climb about 1.2 eV in r²SCAN+rVV10, more than the barrier from above.", "r²SCAN+rVV10": 0.45, "HSE06+rVV10": 0.38, "rev-vdW-DF2": 0.48, "RPBE": 0.61}, {"member": "Pd", "note": "A trap lies on the path, out of which the atom has to climb about 1.1 eV in r²SCAN+rVV10, more than the barrier from above.", "r²SCAN+rVV10": 0.3, "HSE06+rVV10": 0.29, "rev-vdW-DF2": 0.32, "RPBE": 0.4}, {"member": "Ag", "r²SCAN+rVV10": 0.75, "HSE06+rVV10": 0.88, "rev-vdW-DF2": 0.83, "RPBE": 1.2}, {"member": "Cd", "r²SCAN+rVV10": 1.63, "HSE06+rVV10": 1.66, "rev-vdW-DF2": 1.7, "RPBE": 1.82}, {"member": "In", "note": "The finer k-mesh moved r²SCAN+rVV10's binding energy from 1.37 to 1.10 eV, so it probably depends on the cell's size too. On that mesh the guest leaves a band partly filled, which at this coverage costs an energy that a lone atom wouldn't pay. The finer k-mesh moved r²SCAN+rVV10's barrier from 1.84 to 1.59 eV, so it probably depends on the cell's size too. On that mesh the guest leaves a band partly filled, which at this coverage costs an energy that a lone atom wouldn't pay.", "r²SCAN+rVV10": 1.59, "HSE06+rVV10": 1.58, "rev-vdW-DF2": 1.93, "RPBE": 2.01}, {"member": "Sn", "r²SCAN+rVV10": 1.51, "HSE06+rVV10": 1.41, "rev-vdW-DF2": 1.61, "RPBE": 1.8}, {"member": "Sb", "r²SCAN+rVV10": 1.17, "HSE06+rVV10": 1.12, "rev-vdW-DF2": 1.08, "RPBE": 1.2}, {"member": "Cs", "note": "The finer k-mesh moved r²SCAN+rVV10's binding energy from 2.16 to 1.88 eV, so it probably depends on the cell's size too. On that mesh the guest leaves a band partly filled, which at this coverage costs an energy that a lone atom wouldn't pay.", "r²SCAN+rVV10": 3.16, "HSE06+rVV10": 2.99, "rev-vdW-DF2": 3.0, "RPBE": 2.94}, {"member": "Hf", "note": "At the landing from above the guest has pulled one of the sheet's atoms from its place, so the opening has changed.", "r²SCAN+rVV10": 1.27, "HSE06+rVV10": 1.08, "rev-vdW-DF2": 1.21, "RPBE": 1.34}, {"member": "Ta", "note": "At the landing from above the guest has pulled one of the sheet's atoms from its place, so the opening has changed.", "r²SCAN+rVV10": 1.1, "HSE06+rVV10": 0.92, "rev-vdW-DF2": 1.12, "RPBE": 1.31}, {"member": "W", "note": "A trap lies on the path, out of which the atom has to climb about 2.5 eV in r²SCAN+rVV10, more than the barrier from above.", "r²SCAN+rVV10": 0.16, "HSE06+rVV10": 0.11, "rev-vdW-DF2": 0.15, "RPBE": 0.26}, {"member": "Re", "note": "A trap lies on the path, out of which the atom has to climb about 3.1 eV in r²SCAN+rVV10, more than the barrier from above. The finer k-mesh moved r²SCAN+rVV10's barrier from 0.24 to 0.17 eV, so it probably depends on the cell's size too. On that mesh the guest leaves a band partly filled, which at this coverage costs an energy that a lone atom wouldn't pay.", "r²SCAN+rVV10": 0.17, "HSE06+rVV10": 0.13, "rev-vdW-DF2": 0.17, "RPBE": 0.13}, {"member": "Ir", "note": "A trap lies on the path, out of which the atom has to climb about 1.6 eV in r²SCAN+rVV10, more than the barrier from above.", "r²SCAN+rVV10": 0.73, "HSE06+rVV10": 0.72, "rev-vdW-DF2": 0.69, "RPBE": 0.82}, {"member": "Pt", "note": "A trap lies on the path, out of which the atom has to climb about 1.7 eV in r²SCAN+rVV10, more than the barrier from above.", "r²SCAN+rVV10": 0.69, "HSE06+rVV10": 0.64, "rev-vdW-DF2": 0.65, "RPBE": 0.77}, {"member": "Au", "note": "A trap lies on the path, out of which the atom has to climb about 1.4 eV in r²SCAN+rVV10, more than the barrier from above. The finer k-mesh moved r²SCAN+rVV10's barrier from 0.30 to 0.36 eV, so it probably depends on the cell's size too.", "r²SCAN+rVV10": 0.36, "HSE06+rVV10": 0.41, "rev-vdW-DF2": 0.49, "RPBE": 0.78}, {"member": "Pb", "r²SCAN+rVV10": 1.55, "HSE06+rVV10": 1.47, "rev-vdW-DF2": 1.6, "RPBE": 1.94}, {"member": "Bi", "note": "In r²SCAN+rVV10 the cell's moment is 3 μB at the upper landing and 1 at the top, so the barrier assumes that the spin changes freely on the way.", "r²SCAN+rVV10": 1.69, "HSE06+rVV10": 1.43, "rev-vdW-DF2": 1.31, "RPBE": 1.92}], "agreement": {"margin": 0.1, "all methods": {"on_each_member's_sign": {"agree": 34, "disagree": 0, "too_close_to_tell": 5}, "on_each_pair's_order": {"agree": 588, "disagree": 29, "too_close_to_tell": 124}}, "HSE06+rVV10 against r²SCAN+rVV10": {"on_each_member's_sign": {"agree": 37, "disagree": 0}, "on_each_pair's_order": {"agree": 632, "too_close_to_tell": 107}, "mean_difference": -0.0423, "mean_absolute_difference_as_percent_of_the_mean_size": 7.9, "mean_absolute_difference_in_changes_between_members_as_percent_of_their_mean_size": 12.1}, "rev-vdW-DF2 against r²SCAN+rVV10": {"on_each_member's_sign": {"agree": 34, "disagree": 0, "too_close_to_tell": 5}, "on_each_pair's_order": {"agree": 620, "disagree": 11, "too_close_to_tell": 110}, "mean_difference": 0.00103, "mean_absolute_difference_as_percent_of_the_mean_size": 12.8, "mean_absolute_difference_in_changes_between_members_as_percent_of_their_mean_size": 21.7}, "RPBE against r²SCAN+rVV10": {"on_each_member's_sign": {"agree": 35, "disagree": 0}, "on_each_pair's_order": {"agree": 620, "disagree": 8, "too_close_to_tell": 113}, "mean_difference": 0.143, "mean_absolute_difference_as_percent_of_the_mean_size": 19.1, "mean_absolute_difference_in_changes_between_members_as_percent_of_their_mean_size": 25.3}}}, {"quantity": "the atom's binding energy in the deepest minimum that was found at the opening with the sheet's atoms in their places, from the free atom (positive where it binds), in eV", "methods_and_checks": ["Plane-wave PAW DFT in our DFT code, on a neutral, free-standing sheet. r²SCAN+rVV10 (in TaS₂ and NbS₂, rev-vdW-DF2) relaxed the minima and paths, which the learned potential PET-MAD-S 1.6 proposed, and the other functionals are single points at its structures. The barriers are unchecked, as we found no measured one for a metal's passage through a known opening. Against related measurements, mostly on supported sheets or bulk crystals, r²SCAN+rVV10 missed two of our marks. Taking a top under the free atom's energy plus 0.3 eV as passable, it gave 4 of 5 reported outcomes (3 of them inferred with DFT's help), but not the only one that was blocked, Au at bilayer silica. For K on graphene it gave a binding 46% (0.46 eV) stronger, and a height just over 7% lower, than those on graphite, against marks of 25% and 7%. It met our marks on 6 bond lengths in graphene's holes (1.2% off on average; 4 are EXAFS fits of N-doped carbon powders) and on adatoms' sites and magnetism (5 of 6 right, but not Co's site). The search can miss a lower path or minimum. A second one, with other random starts and twice the effort, moved 5 of 58 random cases' barriers by over 0.1 eV: one down by 0.4 eV (53%), and four up by 8 to 14%. Another learned potential led DFT to a barrier over 0.1 eV lower in 2 of 27 (by 4 to 5%), and to such a deeper minimum in 1 of 28 (by 7% of its binding). Cells about twice as large moved 10 barriers by 0.05 eV on average (1.5% of their mean, but 45% of the smallest), and their binding energies by up to 7%, though the cases that depend most on the k-mesh weren't among them. In 4 cases VASP, on the same structures, differed by up to 0.02 eV in the barrier (at most 8%) and up to 0.13 eV in the binding energy (29% of that one)."], "members": [{"member": "Li", "note": "The finer k-mesh moved r²SCAN+rVV10's binding energy from 1.87 to 1.59 eV, so it probably depends on the cell's size too. On that mesh the guest leaves a band partly filled, which at this coverage costs an energy that a lone atom wouldn't pay.", "r²SCAN+rVV10": 1.59, "HSE06+rVV10": 1.53, "rev-vdW-DF2": 1.79, "RPBE": 1.44}, {"member": "Na", "note": "The finer k-mesh moved r²SCAN+rVV10's binding energy from 1.56 to 1.28 eV, so it probably depends on the cell's size too. On that mesh the guest leaves a band partly filled, which at this coverage costs an energy that a lone atom wouldn't pay.", "r²SCAN+rVV10": 1.28, "HSE06+rVV10": 1.19, "rev-vdW-DF2": 1.35, "RPBE": 0.99}, {"member": "Mg", "note": "In r²SCAN+rVV10 a minimum with an atom of the sheet out of its place lies 0.28 eV deeper. The finer k-mesh moved r²SCAN+rVV10's binding energy from 0.59 to 0.49 eV, so it probably depends on the cell's size too. The finer k-mesh moved r²SCAN+rVV10's barrier from 0.98 to 0.76 eV, so it probably depends on the cell's size too.", "r²SCAN+rVV10": 0.49, "HSE06+rVV10": 0.34, "rev-vdW-DF2": 0.27, "RPBE": -0.02}, {"member": "Al", "note": "The finer k-mesh moved r²SCAN+rVV10's binding energy from 1.36 to 1.07 eV, so it probably depends on the cell's size too. On that mesh the guest leaves a band partly filled, which at this coverage costs an energy that a lone atom wouldn't pay.", "r²SCAN+rVV10": 1.07, "HSE06+rVV10": 1.14, "rev-vdW-DF2": 1.43, "RPBE": 0.9}, {"member": "K", "note": "The finer k-mesh moved r²SCAN+rVV10's binding energy from 1.95 to 1.67 eV, so it probably depends on the cell's size too. On that mesh the guest leaves a band partly filled, which at this coverage costs an energy that a lone atom wouldn't pay.", "r²SCAN+rVV10": 1.67, "HSE06+rVV10": 1.58, "rev-vdW-DF2": 1.72, "RPBE": 1.28}, {"member": "Ca", "note": "In r²SCAN+rVV10 a minimum with an atom of the sheet out of its place lies 0.96 eV deeper. The finer k-mesh moved r²SCAN+rVV10's binding energy from 2.07 to 1.42 eV, so it probably depends on the cell's size too. On that mesh the guest leaves a band partly filled, which at this coverage costs an energy that a lone atom wouldn't pay. The finer k-mesh moved r²SCAN+rVV10's barrier from 0.97 to 0.65 eV, so it probably depends on the cell's size too. On that mesh the guest leaves a band partly filled, which at this coverage costs an energy that a lone atom wouldn't pay.", "r²SCAN+rVV10": 1.42, "HSE06+rVV10": 1.12, "rev-vdW-DF2": 1.65, "RPBE": 0.95}, {"member": "Sc", "note": "In r²SCAN+rVV10 a minimum with an atom of the sheet out of its place lies 0.44 eV deeper.", "r²SCAN+rVV10": 3.18, "HSE06+rVV10": 2.85, "rev-vdW-DF2": 3.24, "RPBE": 2.74}, {"member": "Ti", "note": "In r²SCAN+rVV10 a minimum with an atom of the sheet out of its place lies 0.41 eV deeper.", "r²SCAN+rVV10": 2.59, "HSE06+rVV10": 2.49, "rev-vdW-DF2": 3.07, "RPBE": 2.4}, {"member": "V", "r²SCAN+rVV10": 2.83, "HSE06+rVV10": 2.6, "rev-vdW-DF2": 2.96, "RPBE": 2.37}, {"member": "Cr", "note": "The top is a crossing of two electronic states, and not a smooth saddle. Other functionals would put that crossing elsewhere, so their single points there are probably too low.", "r²SCAN+rVV10": 1.57, "HSE06+rVV10": 1.42, "rev-vdW-DF2": 1.74, "RPBE": 1.11}, {"member": "Mn", "note": "The top is a crossing of two electronic states, and not a smooth saddle. Other functionals would put that crossing elsewhere, so their single points there are probably too low. The finer k-mesh moved r²SCAN+rVV10's barrier from 0.48 to 0.18 eV, so it probably depends on the cell's size too. On that mesh the guest leaves a band partly filled, which at this coverage costs an energy that a lone atom wouldn't pay.", "r²SCAN+rVV10": 1.32, "HSE06+rVV10": 0.67, "rev-vdW-DF2": 1.56, "RPBE": 0.94}, {"member": "Fe", "r²SCAN+rVV10": 2.61, "HSE06+rVV10": 1.69, "rev-vdW-DF2": 2.81, "RPBE": 2.17}, {"member": "Co", "r²SCAN+rVV10": 3.04, "HSE06+rVV10": 2.19, "rev-vdW-DF2": 3.36, "RPBE": 2.59}, {"member": "Ni", "r²SCAN+rVV10": 3.74, "HSE06+rVV10": 2.92, "rev-vdW-DF2": 3.93, "RPBE": 3.2}, {"member": "Cu", "note": "The finer k-mesh moved r²SCAN+rVV10's barrier from 0.35 to 0.11 eV, so it probably depends on the cell's size too. On that mesh the guest leaves a band partly filled, which at this coverage costs an energy that a lone atom wouldn't pay.", "r²SCAN+rVV10": 2.13, "HSE06+rVV10": 1.62, "rev-vdW-DF2": 1.82, "RPBE": 1.24}, {"member": "Ga", "note": "The finer k-mesh moved r²SCAN+rVV10's binding energy from 1.30 to 1.03 eV, so it probably depends on the cell's size too. On that mesh the guest leaves a band partly filled, which at this coverage costs an energy that a lone atom wouldn't pay. The finer k-mesh moved r²SCAN+rVV10's barrier from 1.35 to 1.12 eV, so it probably depends on the cell's size too. On that mesh the guest leaves a band partly filled, which at this coverage costs an energy that a lone atom wouldn't pay.", "r²SCAN+rVV10": 1.03, "HSE06+rVV10": 1.07, "rev-vdW-DF2": 1.35, "RPBE": 0.78}, {"member": "Sr", "note": "In r²SCAN+rVV10 a minimum with an atom of the sheet out of its place lies 0.83 eV deeper. The finer k-mesh moved r²SCAN+rVV10's binding energy from 2.10 to 1.46 eV, so it probably depends on the cell's size too. On that mesh the guest leaves a band partly filled, which at this coverage costs an energy that a lone atom wouldn't pay. The finer k-mesh moved r²SCAN+rVV10's barrier from 1.26 to 0.85 eV, so it probably depends on the cell's size too. On that mesh the guest leaves a band partly filled, which at this coverage costs an energy that a lone atom wouldn't pay.", "r²SCAN+rVV10": 1.46, "HSE06+rVV10": 1.25, "rev-vdW-DF2": 1.62, "RPBE": 0.91}, {"member": "Y", "note": "In r²SCAN+rVV10 a minimum with an atom of the sheet out of its place lies 1.18 eV deeper.", "r²SCAN+rVV10": 3.5, "HSE06+rVV10": 3.47, "rev-vdW-DF2": 3.54, "RPBE": 3.03}, {"member": "Zr", "note": "In r²SCAN+rVV10 a minimum with an atom of the sheet out of its place lies 0.74 eV deeper. The finer k-mesh moved r²SCAN+rVV10's barrier from 0.05 to -0.05 eV, so it probably depends on the cell's size too. On that mesh the guest leaves a band partly filled, which at this coverage costs an energy that a lone atom wouldn't pay.", "r²SCAN+rVV10": 3.58, "HSE06+rVV10": 3.93, "rev-vdW-DF2": 4.38, "RPBE": 3.37}, {"member": "Nb", "note": "In r²SCAN+rVV10 a minimum with an atom of the sheet out of its place lies 0.15 eV deeper.", "r²SCAN+rVV10": 3.48, "HSE06+rVV10": 3.7, "rev-vdW-DF2": 3.9, "RPBE": 3.07}, {"member": "Mo", "note": "The top is a crossing of two electronic states, and not a smooth saddle. Other functionals would put that crossing elsewhere, so their single points there are probably too low.", "r²SCAN+rVV10": 2.49, "HSE06+rVV10": 2.63, "rev-vdW-DF2": 3.18, "RPBE": 2.25}, {"member": "Ru", "r²SCAN+rVV10": 4.61, "HSE06+rVV10": 4.42, "rev-vdW-DF2": 5.0, "RPBE": 3.87}, {"member": "Rh", "r²SCAN+rVV10": 4.94, "HSE06+rVV10": 4.71, "rev-vdW-DF2": 5.1, "RPBE": 4.05}, {"member": "Pd", "r²SCAN+rVV10": 4.18, "HSE06+rVV10": 3.71, "rev-vdW-DF2": 3.78, "RPBE": 2.9}, {"member": "Ag", "r²SCAN+rVV10": 1.04, "HSE06+rVV10": 0.77, "rev-vdW-DF2": 0.76, "RPBE": -0.12}, {"member": "Cd", "r²SCAN+rVV10": 0.19, "HSE06+rVV10": 0.21, "rev-vdW-DF2": 0.14, "RPBE": -0.18}, {"member": "In", "note": "The finer k-mesh moved r²SCAN+rVV10's binding energy from 1.37 to 1.10 eV, so it probably depends on the cell's size too. On that mesh the guest leaves a band partly filled, which at this coverage costs an energy that a lone atom wouldn't pay. The finer k-mesh moved r²SCAN+rVV10's barrier from 1.84 to 1.59 eV, so it probably depends on the cell's size too. On that mesh the guest leaves a band partly filled, which at this coverage costs an energy that a lone atom wouldn't pay.", "r²SCAN+rVV10": 1.1, "HSE06+rVV10": 1.13, "rev-vdW-DF2": 1.37, "RPBE": 0.75}, {"member": "Sn", "r²SCAN+rVV10": 1.23, "HSE06+rVV10": 1.31, "rev-vdW-DF2": 1.51, "RPBE": 0.92}, {"member": "Sb", "r²SCAN+rVV10": 0.34, "HSE06+rVV10": 0.48, "rev-vdW-DF2": 0.52, "RPBE": -0.09}, {"member": "Cs", "note": "The finer k-mesh moved r²SCAN+rVV10's binding energy from 2.16 to 1.88 eV, so it probably depends on the cell's size too. On that mesh the guest leaves a band partly filled, which at this coverage costs an energy that a lone atom wouldn't pay.", "r²SCAN+rVV10": 1.88, "HSE06+rVV10": 1.81, "rev-vdW-DF2": 1.91, "RPBE": 1.41}, {"member": "Hf", "note": "In r²SCAN+rVV10 a minimum with an atom of the sheet out of its place lies 0.05 eV deeper. At the landing from above the guest has pulled one of the sheet's atoms from its place, so the opening has changed.", "r²SCAN+rVV10": 4.65, "HSE06+rVV10": 4.53, "rev-vdW-DF2": 4.75, "RPBE": 4.24}, {"member": "Ta", "note": "In r²SCAN+rVV10 a minimum with an atom of the sheet out of its place lies 0.17 eV deeper. At the landing from above the guest has pulled one of the sheet's atoms from its place, so the opening has changed.", "r²SCAN+rVV10": 4.52, "HSE06+rVV10": 4.34, "rev-vdW-DF2": 4.87, "RPBE": 4.3}, {"member": "W", "r²SCAN+rVV10": 3.6, "HSE06+rVV10": 3.74, "rev-vdW-DF2": 4.03, "RPBE": 3.1}, {"member": "Re", "note": "The finer k-mesh moved r²SCAN+rVV10's barrier from 0.24 to 0.17 eV, so it probably depends on the cell's size too. On that mesh the guest leaves a band partly filled, which at this coverage costs an energy that a lone atom wouldn't pay.", "r²SCAN+rVV10": 3.73, "HSE06+rVV10": 3.59, "rev-vdW-DF2": 3.79, "RPBE": 2.84}, {"member": "Ir", "r²SCAN+rVV10": 5.65, "HSE06+rVV10": 5.65, "rev-vdW-DF2": 5.68, "RPBE": 4.55}, {"member": "Pt", "r²SCAN+rVV10": 5.64, "HSE06+rVV10": 5.38, "rev-vdW-DF2": 5.42, "RPBE": 4.53}, {"member": "Au", "note": "The finer k-mesh moved r²SCAN+rVV10's barrier from 0.30 to 0.36 eV, so it probably depends on the cell's size too.", "r²SCAN+rVV10": 2.23, "HSE06+rVV10": 1.95, "rev-vdW-DF2": 1.98, "RPBE": 1.29}, {"member": "Pb", "r²SCAN+rVV10": 1.15, "HSE06+rVV10": 1.25, "rev-vdW-DF2": 1.46, "RPBE": 0.85}, {"member": "Bi", "r²SCAN+rVV10": 0.27, "HSE06+rVV10": 0.33, "rev-vdW-DF2": 0.36, "RPBE": -0.05}], "agreement": {"margin": 0.1, "all methods": {"on_each_member's_sign": {"agree": 34, "too_close_to_tell": 3}, "on_each_pair's_order": {"agree": 638, "disagree": 42, "too_close_to_tell": 61}}, "HSE06+rVV10 against r²SCAN+rVV10": {"on_each_member's_sign": {"agree": 39, "disagree": 0}, "on_each_pair's_order": {"agree": 668, "disagree": 22, "too_close_to_tell": 51}, "mean_difference": -0.162, "mean_absolute_difference_as_percent_of_the_mean_size": 9.4, "mean_absolute_difference_in_changes_between_members_as_percent_of_their_mean_size": 17.7}, "rev-vdW-DF2 against r²SCAN+rVV10": {"on_each_member's_sign": {"agree": 39, "disagree": 0}, "on_each_pair's_order": {"agree": 675, "disagree": 15, "too_close_to_tell": 51}, "mean_difference": 0.156, "mean_absolute_difference_as_percent_of_the_mean_size": 9.8, "mean_absolute_difference_in_changes_between_members_as_percent_of_their_mean_size": 16.3}, "RPBE against r²SCAN+rVV10": {"on_each_member's_sign": {"agree": 34, "too_close_to_tell": 3}, "on_each_pair's_order": {"agree": 663, "disagree": 16, "too_close_to_tell": 62}, "mean_difference": -0.517, "mean_absolute_difference_as_percent_of_the_mean_size": 20.8, "mean_absolute_difference_in_changes_between_members_as_percent_of_their_mean_size": 18.0}}}]}